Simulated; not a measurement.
{"formula": "ZrCoAs", "space_group": "F-43m", "property": "relaxed structure and formation energy", "method": {"name": "r²SCAN", "program": "dft", "known_error": "On compounds other than oxides and halides in our tests, it missed measured formation enthalpies by 0.06 eV per atom and volumes by 1.6% on average. Its competing phases and elements may have used any of our builds. Put on one zero, their energies agreed within 0.13 meV per atom in nine of ten, but about one magnetic run in fifty ended in another state."}, "notes": ["A learned potential took the relaxation's first steps, and DFT finished it. No distortion of lower symmetry was looked for, except any that an order of spins or orbitals brings, so the crystal may be unstable against one.", "The hull is built from a list of measured and predicted phases of these elements, in the same method. Most of those were relaxed by a learned potential and then loosely by DFT, which in a few left the potential's cell as it was.", "In our tests the cohesive energies of 22 transition metals missed by 0.4 eV per atom on average, and a compound carries its elements' errors in proportion.", "The formation energy is relative to ω-Zr (lower in r²SCAN than its usual form), ferromagnetic fcc Co (lower in r²SCAN than its usual form) and black As (not its usual form).", "r²SCAN puts the magnetic metals Cr, Fe and Co too low in energy beside many of their compounds, so one that has been made can seem unstable, most of all where that element is among its competing phases. In our tests, the formation energies of CoSb, Co₂P, Zr₂Co, HfCo₂, FeGe, FeSi and Cr₃Si lay about 0.1 to 0.2 eV per atom above measured ones, but those of Pt's alloys with Cr or Fe (CrPt₃, FePt, FePt₃ and Fe₃Pt) lay about as far below.", "The gap in r²SCAN is typically 20 to 30% too narrow, by our tests."], "values": {"formation_energy_eV_per_atom": -0.89, "energy_above_hull_meV_per_atom": 0, "cohesive_energy_eV_per_atom": 5.32, "band_gap_eV": 1.37, "gap_is_direct": false, "least_direct_gap_eV": 2.16, "density_g_per_cm3": 7.65, "volume_Å3_per_atom": 16.29, "magnetic_order": "none", "dimensions_of_bonding": 3, "is_polar": false, "nearest_neighbours_Å": {"Co–As": 2.51, "Zr–Co": 2.51}, "neighbours": {"Zr": "4 Co at 2.51 Å and 6 As at 2.90 Å", "Co": "4 As at 2.51 Å and 4 Zr at 2.51 Å [CoAs₄ tetrahedron]", "As": "4 Co at 2.51 Å and 6 Zr at 2.90 Å"}, "lowest_mixture_of_other_formulas": [{"formula": "ZrAs", "space_group": "P6_3/mmc", "share_of_atoms": 0.667, "formation_energy_eV_per_atom": -1.332, "structure_is_from": "the Materials Project"}, {"formula": "Co", "share_of_atoms": 0.333}], "energy_above_that_mixture_meV_per_atom": -3}, "structure": {"cell": {"a": 5.804}, "sites": [["Zr", "4a", 0, 0, 0], ["Co", "4c", 0.25, 0.25, 0.25], ["As", "4b", 0.5, 0.5, 0.5]], "relaxed_in": "r²SCAN", "before_relaxation": {"source": "a calculated one from the Alexandria database", "space_group": "F-43m", "cell": {"a": 5.851}, "sites": [["Zr", "4a", 0, 0, 0], ["Co", "4c", 0.25, 0.25, 0.25], ["As", "4b", 0.5, 0.5, 0.5]]}}, "notes_on_the_results": {"notes": ["Through its 6 As, Zr shares faces with 4 Co, edges with 12 Zr, and corners with 6 Zr (Zr–As–Zr 180°) and 12 Co. Through its 4 As, Co shares faces with 4 Zr, and corners with 12 Zr and 12 Co (Co–As–Co 109°).", "Another structure of this formula, one built by analogy with a form of ZrNiAs, in space group Pnma, lies 35 meV per atom above the crystal.", "The relaxed crystal is itself among the listed phases, one built by analogy with a form of ZrIrAs.", "No moments survive from a start with parallel spins.", "The band gap is indirect, from L to X. The least direct gap lies at a point near k = (0.99, 0.12, 0). Here k is in the reciprocal axes of the conventional cell."]}, "run_times": {"relaxation_and_ground_state": ["The learned potential PET-OMat, first guess at the structure, which DFT may not use (3 atoms): 7 s on 4 vCPUs (Intel Xeon).", "r²SCAN single point, 2 runs (3 atoms): 9 s (9×9×9 k-mesh) and 13 s (6×6×6 k-mesh, spin-polarised) on 4 vCPUs (AMD EPYC).", "r²SCAN relaxation (3 atoms, 6×6×6 k-mesh, 4 steps): 5 s on 4 vCPUs (AMD EPYC).", "r²SCAN single point with band energies, 4 runs (3 atoms, 6×6×6 k-mesh): from 5 s (bands at 47 k-points) to 7 s (bands at 38 k-points) on 4 vCPUs (AMD EPYC), summing to 22 s.", "Together these used 3.7 vCPU-minutes."]}}